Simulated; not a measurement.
{"formula": "Ce2ZrS5", "space_group": "Pnma", "property": "magnetic ground state among collinear orders", "method": {"name": "r²SCAN", "program": "dft", "known_error": "On compounds of Ce, Yb and the actinides in our tests, it told rightly whether a magnet has a net moment or is an antiferromagnet in 29 of 41, and gave moments to 30 of 43 that have no magnetic order."}, "notes": ["The moments are spins alone, and a site's is that within a sphere whose radius is about 0.4 of its atom's shortest bond.", "r²SCAN leaves the 4f electron of trivalent Ce at the Fermi level, which can make an insulator a metal. A partly filled 4f shell has several states in r²SCAN, and a calculation can end in one that is up to 0.1 eV per atom above the lowest.", "Beside the open 4f shell of trivalent Ce, Eu or Yb, the gap in r²SCAN usually opens at the 4f levels, and was 4 to 8 times too narrow in our tests on five oxides.", "The moment on Ce is the spin alone, without the orbital moment, which opposes the spin and is usually larger."], "caution": "Some of these results are doubtful; see the notes after them.", "structure": {"cell": {"a": 11.577, "b": 8.107, "c": 7.412}, "sites": [["Ce", "8d", 0.1741, 0, 0.046], ["Zr", "4c", 0.0084, 0.25, 0.5738], ["S", "4c", 0.0037, 0.25, 0.944], ["S", "4c", 0.1882, 0.25, 0.3517], ["S", "4c", 0.2924, 0.25, 0.8306], ["S", "8d", 0.0802, 0.5348, 0.6714]], "relaxed_in": "r²SCAN", "starting_structure": "a calculated one from the Materials Project"}, "values": {"magnetic_order": "ferromagnetic", "kind_of_order_is_decided_in_this_method": false, "net_moment_μB_per_formula_unit": 2.0, "magnetisation_T": 0.13, "site_moments_μB": {"Ce": 0.98}, "list_of_orders": [{"order": "parallel spins", "energy_meV_per_magnetic_atom": 0}, {"order": "spins opposed in 1/3 of the Ce–Ce pairs at 4.10 Å, 1/3 at 5.76 Å and half at 6.53 Å", "energy_meV_per_magnetic_atom": 0.2}, {"order": "spins opposed in 2/3 of the Ce–Ce pairs at 4.10 Å, 2/3 at 5.76 Å and all at 6.53 Å", "energy_meV_per_magnetic_atom": 0.3}, {"order": "spins opposed in half of the Ce–Ce pairs at 4.10 Å, half at 5.76 Å and half at 6.53 Å", "energy_meV_per_magnetic_atom": 0.3}]}, "ground_state": {"method": "r²SCAN", "program": "dft", "energy_above_hull_meV_per_atom": 0}, "notes_on_the_results": {"notes": ["By their coarse meshes of k-points, the list's energies can be several meV off.", "The lowest orders that were compared lie within 1 meV per magnetic atom of each other, so in this method the crystal would order only below about 10 K, if at all, unless other pairs of spins couple more strongly.", "The magnetic order is undecided, since the lowest states are too close to rank with confidence. One of them has a net moment of 1.0 μB per formula unit, and the values are for another. The pairs that S bridges at over 140° are Ce–S–Ce at 5.76 Å (148 to 164°) and 6.53 Å (160°).", "This is the lowest state found from 36 collinear starts. The list's distances and energies, per Ce, are from rougher runs with fewer k-points, on the structure relaxed from parallel spins. In the rougher runs, an opposed order at +1.6 meV per Ce has a gap in r²SCAN that is 0.22 eV wider than parallel spins'. The list leaves out further states, from +0.3 up."]}}